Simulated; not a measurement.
{"formula": "C5H9CuNO5", "space_group": "P-1", "property": "refractive index and optical absorption", "method": {"name": "r²SCAN+rVV10 by independent particles, moved to HSE06's gap, without excitons, local fields, phonons or spin–orbit coupling", "program": "dft", "known_error": "We have no test on magnets, and in our tests on 54 other crystals with direct gaps over 1.2 eV, it missed the refractive index measured below the gap by 3% on average."}, "notes": ["The onsets share the error of HSE06's gap. In our tests on nine magnetic oxides of copper, HSE06's gap was always wider than the measured one, by 1.4 eV on average.", "Coordinates of k are in the reciprocal axes of the conventional cell.", "The remaining notes are on the crystal's structure and ground state.", "r²SCAN binds monovalent Cu in oxides too weakly against divalent Cu and the metal, by about 0.1 eV for each Cu atom in our test against measurement. So it makes Cu₂O unstable against CuO and Cu, though the real one is stable.", "Without a U, the gap in r²SCAN+rVV10 of a compound with moments on an open d shell can be several times too narrow.", "r²SCAN+rVV10 can choose the wrong magnetic order, or give one to a crystal that really has none."], "caution": "Some of these results are doubtful; see the notes after them.", "structure": {"cell": {"a": 6.292, "b": 6.958, "c": 9.75, "alpha": 105.77, "beta": 97.47, "gamma": 107.44}, "sites": [["N", "2i", 0.1637, 0.2441, 0.5042], ["H", "2i", 0.1112, 0.7831, 0.3941], ["H", "2i", 0.0247, 0.6649, 0.0984], ["H", "2i", 0.1183, 0.1373, 0.2821], ["H", "2i", 0.1594, 0.2679, 0.7203], ["H", "2i", 0.1036, 0.4758, 0.6679], ["H", "2i", 0.3105, 0.4499, 0.1084], ["H", "2i", 0.4212, 0.1438, 0.5849], ["H", "2i", 0.449, 0.2142, 0.4237], ["H", "2i", 0.4881, 0.5839, 0.4037], ["Cu", "2i", 0.3837, 0.944, 0.8686], ["C", "2i", 0.0321, 0.1788, 0.3708], ["C", "2i", 0.0721, 0.3049, 0.6324], ["C", "2i", 0.1704, 0.7687, 0.0708], ["C", "2i", 0.366, 0.3117, 0.0757], ["C", "2i", 0.4008, 0.2549, 0.5282], ["O", "2i", 0.1727, 0.8363, 0.6538], ["O", "2i", 0.1424, 0.7689, 0.9407], ["O", "2i", 0.2992, 0.1983, 0.9427], ["O", "2i", 0.3454, 0.8723, 0.1735], ["O", "2i", 0.4896, 0.2865, 0.1763]], "relaxed_in": "r²SCAN+rVV10", "starting_structure": "a measured one from the Crystallography Open Database"}, "values": {"refractive_index_at_long_wavelengths": 1.61, "electronic_permittivity": 2.59, "refractive_index_at_589_nm": 1.63, "refractive_index_at_589_nm_by_polarisation": {"at 17° from b": 1.56, "at 33° from a": 1.6, "at 44° from c": 1.73}, "birefringence_at_long_wavelengths": 0.161, "birefringence_at_589_nm": 0.167, "abbe_number": 38, "onset_of_direct_absorption_at_1_per_μm_eV": 4.16, "onset_above_band_gap_eV": 0.51, "onset_of_direct_absorption_at_10_per_μm_eV": 4.2, "direct_absorption_at_589_nm_per_μm": 0, "efficiency_of_an_ideal_solar_cell_0.5_μm_thick_by_direct_absorption_percent": 0.1}, "ground_state": {"method": "r²SCAN+rVV10", "program": "dft", "energy_above_hull_meV_per_atom": 197, "magnetic_order": "antiferromagnetic"}, "notes_on_the_results": {"notes": ["Every transition is moved up by 2.24 eV, which makes the least direct gap 3.72 eV, as in HSE06. The band gap in HSE06 is 3.65 eV, and without phonons nothing is absorbed between the two.", "The transition across r²SCAN+rVV10's least direct gap, at the zone-boundary point k = (0, 0.5, 0), is forbidden or nearly so: its Kane energy 2|p|²/m is under 0.01 eV. No transition at that point up to 3.0 eV higher has a mean Kane energy of 1 eV.", "Direct absorption that is under 1 per μm, but can still matter in a thick piece, begins at the least direct gap of 3.72 eV.", "The polarisations' onsets lie close together: their spread, from where one reaches 1 per μm to where all do, is 0.04 eV.", "Up to 11 eV, the mean ε₂, smoothed by 0.1 eV, has 6 peaks, of which the lowest in energy and the most prominent are 0.65 at 4.3 eV, 1.7 at 6.4 eV, 1.9 at 7.8 eV and 2.8 at 9.3 eV.", "The shift exceeds the gap that it corrects, so the strength of the absorption near the edge is uncertain. Where that absorption is strong, the index is uncertain too, even at long wavelengths. In a magnet one shift for all transitions is crude, and those within an ion's own shell, which colour many such crystals, are missing. Local fields, which are strong in a molecule or a molecular ion, would lower the index most along its bonds, and can halve the birefringence, though they hardly changed a carbonate's.", "The remaining notes are on the crystal's structure and ground state.", "Its volume ends 8% smaller than in the measured structure from which it began. The calculation leaves out thermal and zero-point expansion."]}, "run_times": {"this_property": ["HSE06 single point with band energies (42 atoms, 24 k-points, bands at 4 k-points, spin-polarised): 2.3 min on 16 vCPUs (Intel Xeon).", "r²SCAN+rVV10 single point with independent-particle optics (42 atoms, 120 k-points, 60-point k-mesh for the optics, 180 bands, k·p interpolation between the k-points, spin-polarised): 2.7 min on 16 vCPUs (Intel Xeon).", "r²SCAN+rVV10 single point with independent-particle optics (42 atoms, 120 k-points, 1 k-point for the optics, 50 empty bands, spin-polarised): 2.8 min on 16 vCPUs (Intel Xeon).", "Together these used 2.1 vCPU-hours."]}}